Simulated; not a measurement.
{"formula": "CdSiP2", "space_group": "I-42d", "property": "a first look at the mean thermal expansion and, from orthorhombic up, each axis's", "method": {"name": "quasi-harmonic phonons in a learned potential, starting from the crystal as relaxed in r²SCAN", "program": "the learned potential PET-OMat", "settings": {"potential": "PET-OMat"}, "run_in": "PET-OMat", "by_quantity": ["Grüneisen parameter: PET-OMat, quasi-harmonic to first order, on a structure that the potential relaxed and DFT didn't, at 300 K", "heat capacity: PET-OMat, quasi-harmonic to first order, at constant pressure, on a structure that the potential relaxed and DFT didn't, at 300 K", "linear thermal expansion: PET-OMat, quasi-harmonic to first order, on a structure that the potential relaxed and DFT didn't, at 300 K; a mean over directions", "mean linear thermal expansion: PET-OMat, quasi-harmonic to first order, on a structure that the potential relaxed and DFT didn't; a mean over directions"], "in_general": "The potential, not DFT, relaxes the crystal, whose phonons are calculated with it pulled and pushed. Grüneisen's relation gives the expansion, at the volume of 0 K. A potential's phonons can change erratically with strain. Which axis expands most is often wrong. The potential gives the forces and stresses. Our own scripts relax the crystal and take its compliance and force constants by finite differences, phonopy interpolates those, and the scripts sum over the modes.", "caveats": ["This first-order formula was chosen here over the full quasi-harmonic one because it matched measured expansions better, and this crystal may have been among those compared."]}, "caution": "Some of these results are doubtful; see the notes after them.", "values": {"mean_linear_thermal_expansion_at_300_K_by_a_learned_potential_in_10⁻⁶/K": 6.7, "mean_linear_thermal_expansion_from_300_to_1000_K_by_a_learned_potential_in_10⁻⁶/K": 7.8, "mean_Grüneisen_parameter_at_300_K_by_a_learned_potential": 0.84, "thermal_pressure_coefficient_at_300_K_by_a_learned_potential_in_MPa/K": 1.38, "Reuss_bulk_modulus_at_300_K_by_a_learned_potential_in_GPa": null, "heat_capacity_at_constant_pressure_at_300_K_by_a_learned_potential_in_J/(K·mol_of_atoms)": 21.6, "thermal_expansion_along_a_at_300_K_by_a_learned_potential_in_10⁻⁶/K": 3.5, "thermal_expansion_along_b_at_300_K_by_a_learned_potential_in_10⁻⁶/K": 3.5, "thermal_expansion_along_c_at_300_K_by_a_learned_potential_in_10⁻⁶/K": 13.1}, "structure": {"cell": {"a": 5.696, "c": 10.476}, "sites": [["Cd", "4a", 0, 0, 0], ["Si", "4b", 0, 0, 0.5], ["P", "8d", 0.2963, 0.25, 0.125]], "relaxed_in": "r²SCAN", "starting_structure": "a calculated one from the Open Quantum Materials Database"}, "notes_on_the_results": {"notes": ["Thermal expansion, quasi-harmonic to first order, in the learned potential PET-OMat, which learned PBE. The potential itself relaxed the crystal, to 21.67 Å³ per atom, and every value here is for that structure, which DFT didn't relax. The phonons are on a dense mesh, with the crystal pulled and pushed a little. The axes are those of its cell in I-42d, with a = 5.73 and c = 10.56 Å. The values along them are very unsure: the length of our pulls alone can part two equivalent directions by 10 × 10⁻⁶/K, as it did when hcp Zr was treated as orthorhombic. It leaves out electrons, spins, defects, melting and other changes of phase, and any anharmonicity beyond the modes' shift with strain.", "At 300 K the mean linear coefficient is 6.7 × 10⁻⁶/K: 3.5 across c and 13.1 along c. The mean coefficient is 2.3 at 100 K, 5.3 at 200 K, 7.4 at 400 K, 7.7 at 500 K, 8.0 at 700 K and 8.2 at 1000 K, and averages 7.8 from 300 to 1000 K. The modes and the stiffness are kept as at 0 K, so a real crystal's coefficient usually rises further when hot.", "At 300 K the coefficient is the mean Grüneisen parameter, 0.84, times the heat capacity, 1.64 J/(K cm³), over three times the bulk modulus, 68.3 GPa by Reuss's bound, all at the volume that zero-point motion gives at 0 K. The first two multiply to the thermal pressure coefficient, by which the pressure rises at fixed volume: 1.38 MPa/K.", "The lowest third of the modes, at 90 cm⁻¹ on average and with 65% of their kinetic energy on Cd, have a Grüneisen parameter of 0.27, and add 0.8 × 10⁻⁶/K to the mean coefficient. For the middle third (251 cm⁻¹, 72% on P) those are 1.02 and 2.8, and for the highest (420 cm⁻¹, 57% on P) 1.41 and 3.1.", "If the cell were held, the thermal pressure would grow by 1.25 across c and 1.57 along c, in MPa/K. The compliances that turn that into strain, at the volume of 0 K, are S₁₁ + S₁₂ = 10.4, S₁₃ = −6.05 and S₃₃ = 18.0 per TPa.", "Zero-point motion changes the static crystal's volume by +0.57%, and warming to 300 K by a further +0.33%. The bulk modulus, 73.8 GPa in the static crystal, changes far more steeply with that than a crystal's usually does. So the 65.1 GPa that it comes to when warm isn't counted as a result, and the coefficients, which are divided by it, are less sure. The heat capacity at 300 K is 21.5 J/(K·mol of atoms) at constant volume, and 21.6 at constant pressure."], "on_the_method": {"caveats": ["The phonons are on a dense mesh, with the crystal pulled and pushed a little. The axes are those of its cell in I-42d, with a = 5.73 and c = 10.56 Å. The values along them are very unsure: the length of our pulls alone can part two equivalent directions by 10 × 10⁻⁶/K, as it did when hcp Zr was treated as orthorhombic. It leaves out electrons, spins, defects, melting and other changes of phase, and any anharmonicity beyond the modes' shift with strain."]}}, "run_times": {"this_calculation": ["The learned potential PET-OMat, relaxation (8 atoms): 9 s on 4 vCPUs (AMD EPYC).", "The learned potential PET-OMat, relaxation, and quasi-harmonic phonons in supercells (8-atom unit cell): 93 s on 4 vCPUs (AMD EPYC).", "Together these used 6.8 vCPU-minutes."]}}